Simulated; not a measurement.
{"formula": "Bi2MgCoO6", "space_group": "P2_1/c", "property": "orbital make-up of the electronic states", "method": {"name": "r²SCAN+U (U = 2.3 eV on Co), with Löwdin's projections of the states", "program": "our DFT code", "known_error": "In our tests on eleven compounds of Cr to Ni, VASP's U, which acts on other orbitals than our DFT code's, gave the d states 1 to 9 points more of the valence edge, in one made the lowest empty state another band's, and moved the d states' centre up by up to 0.4 eV and the anion's p down by up to 0.6 in the five where those were compared, while another choice of orbitals often changes a share by 10 to 60% of itself."}, "notes": ["Our DFT code projects the states on free atoms' orbitals, made orthogonal by Löwdin's method, and our own script averages over energy, so counts and shares are approximate.", "A shell's centre is the mean energy of the middle 80% of its filled states, over all its element's atoms, and its marks are the means around their 10% and 90% points. Its count includes its share of the bonds, so a formally empty shell has one too.", "What a shell has below the lowest energy that is counted, as in the 2s bands of N, O and F, is left out, so its count can be short.", "Energies are from the Fermi level, and states are counted down to −12 eV, or −17 for Bi 6s. A shell may have gaps between its marks, so its centre is a mean and needn't be a level. Weight in a distant band can pull a mark far out, and the centre too.", "The U lowers the filled states of the shell that it acts on and raises the empty ones, so these figures depend on its size.", "Densities of states are of both spins, and are converged to about 5%, except beside narrow peaks and in dips. Those at the Fermi level are averaged over about 0.1 eV, so beside a steep edge they take in its tail.", "The rest of the states lies in shells that aren't named, such as most elements' outer s, or in no orbital, as between the atoms. Most metals' empty p shells aren't projected on, so their neighbours' counts and shares take in part of that weight.", "These states are calculated without spin–orbit coupling, which would split Bi 6p.", "The remaining notes are on the crystal's structure and ground state.", "r²SCAN+U can choose the wrong magnetic order, or give one to a crystal that really has none."], "caution": "The crystal's structure or ground state is in some doubt; see the notes after the results.", "structure": {"cell": {"a": 5.305, "b": 5.614, "c": 9.285, "beta": 124.82}, "sites": [["Bi", "4e", 0.2335, 0.0582, 0.7433], ["Mg", "2a", 0, 0, 0], ["Co", "2d", 0.5, 0, 0.5], ["O", "4e", 0.1609, 0.184, 0.4607], ["O", "4e", 0.2612, 0.7142, 0.4477], ["O", "4e", 0.3573, 0.0348, 0.2604]], "relaxed_in": "r²SCAN+U (U = 2.3 eV on Co)", "starting_structure": "a calculated one from the Alexandria database"}, "values": {"filled_shells": {"Bi 6s": {"electrons_per_atom": 1.7, "centre_eV": -8.7, "lower_mark_eV": -10.4, "upper_mark_eV": -1.0}, "Bi 6p": {"electrons_per_atom": 1.3, "centre_eV": -4.35, "lower_mark_eV": -6.0, "upper_mark_eV": -1.9}, "Co 3d": {"electrons_per_atom": 7.1, "centre_eV": -2.88, "lower_mark_eV": -5.3, "upper_mark_eV": -1.0}, "O 2p": {"electrons_per_atom": 5.0, "centre_eV": -3.25, "lower_mark_eV": -5.8, "upper_mark_eV": -1.1}}, "states_at_the_fermi_level_per_eV_per_atom": 0.33, "mean_states_per_eV_per_atom_in_ranges_from_the_fermi_level": {"−1.5 to 0 eV": 0.47, "−0.3 to 0 eV": 0.45, "0 to 0.3 eV": 0.28, "0 to 1.5 eV": 0.067}, "shares_at_the_fermi_level_percent": {"O 2p": 68, "Bi 6s": 17, "Co 3d": 12, "Bi 6p": 2, "the rest": 2}, "states_at_the_fermi_level_per_eV_per_atom_of_its_element": {"Bi 6s": 0.28, "Bi 6p": 0.025, "Co 3d": 0.4, "O 2p": 0.38}}, "ground_state": {"method": "r²SCAN+U", "program": "our DFT code", "energy_above_hull_meV_per_atom": 76, "magnetic_order": "ferromagnetic"}, "notes_on_the_results": {"notes": ["Within 1.5 eV of the Fermi level the density of states, per eV and atom and averaged over about 0.1 eV, is highest (0.97) at −1.45 eV. Within 1.5 eV of the Fermi level it is lowest (0.000) at +1.30 eV.", "The remaining notes are on the crystal's structure and ground state.", "The crystal comes out as a metal with its U, which suits insulators: a U favours moments, and an order of charges or orbitals that would open a gap can be missed."]}, "run_times": {"this_property": ["Our DFT code, r²SCAN+U single point with density of states (20 atoms, 245 k-points, 1,404-point k-mesh for the density of states, spin-polarised): 4.1 min on 16 vCPUs (AMD EPYC)."]}}